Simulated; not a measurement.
{"formula": "Yb5Si3O12S", "space_group": "P6_3/m", "property": "plasma frequency and Fermi velocity", "method": {"name": "r²SCAN", "program": "The DFT code and BoltzTraP2 26.3.1", "known_error": "In our tests on 28 metals, its plasma frequencies missed the measured ones by 13% in the median and were mostly too high, most of all in the magnets Fe and FeSn, at 1.7 and 2.6 times the measured."}, "notes": ["BoltzTraP2 interpolated the bands from 602 irreducible k-points. The sums over the Fermi surface are at 300 K, without spin–orbit coupling. The plasma frequency is Drude's, unscreened. All electrons are taken to have one mean free path λ, which isn't calculated. Correlations that make electrons heavier are left out.", "These are the figures of the magnetic order that is given, and can change much with that order.", "The remaining notes are on the crystal's structure and ground state.", "r²SCAN binds trivalent Yb too weakly, by about 0.6 eV for each Yb atom beyond its usual error, and divalent YbCl₂ by 0.4, in our tests against measurement. It also puts Yb's filled 4f levels too high, which narrows the gap of a compound of divalent Yb or closes it.", "r²SCAN can give a metal moments that are too large, or that the real one lacks, and can choose the wrong order."], "caution": "Some of these results are doubtful; see the notes after them.", "values": {"plasma_frequency_eV": 0.68, "rms_fermi_velocity_1e5_m_per_s": 0.41, "resistivity_times_mean_free_path_1e-16_ohm_m2": 133, "lowest_plasma_frequency_eV": 0.12, "highest_plasma_frequency_eV": 1.17, "resistivity_times_mean_free_path_along_best_axis_1e-16_ohm_m2": 60.8, "resistivity_times_mean_free_path_along_worst_axis_1e-16_ohm_m2": 328, "spin_polarisation_of_current_percent": 86}, "structure": {"cell": {"a": 9.796, "c": 6.389}, "sites": [["Yb", "4f", "1/3", "2/3", 0.0058], ["Yb", "6h", 0.2619, 0.0364, 0.25], ["Si", "6h", 0.4181, 0.3886, 0.25], ["O", "6h", 0.1543, 0.636, 0.25], ["O", "6h", 0.5299, 0.1415, 0.25], ["O", "12i", 0.0876, 0.358, 0.5481], ["S", "2b", 0, 0, 0]], "relaxed_in": "r²SCAN", "starting_structure": "a measured one from the Crystallography Open Database"}, "ground_state": {"method": "r²SCAN", "program": "dft", "energy_above_hull_meV_per_atom": 0, "magnetic_order": "ferromagnetic", "kind_of_order_is_decided_in_this_method": false}, "notes_on_the_results": {"notes": ["The plasma frequency is 0.12 eV in the ab plane and 1.17 along c, with a root mean square of 0.68.", "The resistivity times λ is 328 × 10⁻¹⁶ Ω m² in the ab plane and 60.8 along c, with a harmonic mean of 133.", "The mean plasma frequency is 0.66 eV for the majority spin and 0.18 eV for the minority spin, which add in squares. In these sums the two spins have 0.03 and 1.29 states per eV and atom, with root-mean-square velocities of 2.84 and 0.11 × 10⁵ m/s. With one relaxation time, the current's spin polarisation is 86%, in favour of the majority spin.", "A plasma frequency under 0.2 eV may be mostly the k-mesh's noise.", "Its free electrons move almost only along one direction. Such a metal often opens a gap by a Peierls distortion, which needs a larger cell or less symmetry than the relaxation allows.", "The remaining notes are on the crystal's structure and ground state.", "The magnetic order is undecided, since the lowest states are too close to rank with confidence.", "A distortion to a lower symmetry shifts atoms by up to 0.03 Å, which is averaged out in the structure that is given.", "With an open 4f shell on Yb, the crystal may really have a gap: in our tests r²SCAN left none in NaYbS₂, to which HSE06 gave 2.2 eV."]}, "run_times": {"this_property": ["r²SCAN single point with band energies, 11 runs (42 atoms, 288 k-points, spin-polarised): from 5.9 min (bands at 113 k-points) to 14 min (bands at 160 k-points) on 16 vCPUs, summing to 88 min.", "BoltzTraP2, band interpolation and Boltzmann transport, 3 runs (42 atoms, 12 bands): from 4 s (82 irreducible k-points) to 6 s (602 irreducible k-points) on 4 vCPUs (AMD EPYC), summing to 14 s.", "Together these used 24 vCPU-hours."]}}